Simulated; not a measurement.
{"series": "Responses to fields and strains: GaN with 16 X on cation sites, in a cell of 48 formula units, as a film at +3% strain", "what_changes": "the element X", "about": "These values are gathered from the members' own records, and the series may have further members that aren't given here. A pair of members is compared in the methods that have both. The methods disagree on it if two put it in opposite orders, each by more than any stated margin, and it's otherwise too close to tell if one is within that margin. Signs are counted likewise. A percentage is null where the mean size is within the margin. Agreement between methods doesn't show that they're right.", "quantities": [{"quantity": "the wurtzite phase's static permittivity along c", "methods_and_checks": ["DFT, for one domain at 0 K, from structures that the learned potential PET-MAD proposed. Each functional has its own relaxations. Against measurements, the static permittivity of stress-free cells in r²SCAN+rVV10 had errors of +0 to +1% (2 values) in GaN."], "members": [{"member": "Sc", "r²SCAN+rVV10": 15.91, "r²SCAN": 15.78, "PBEsol": 16.96, "LDA": 16.69}, {"member": "Y", "r²SCAN+rVV10": 16.81, "r²SCAN": 17.06, "PBEsol": 18.13, "LDA": 17.39}, {"member": "Gd", "r²SCAN+rVV10": 16.81, "r²SCAN": 17.07, "PBEsol": 18.01, "LDA": 17.31}, {"member": "La", "r²SCAN+rVV10": 20.85, "r²SCAN": 21.54, "PBEsol": 22.24, "LDA": 21.27}, {"member": "Lu", "r²SCAN+rVV10": 15.29, "r²SCAN": 15.31, "PBEsol": 16.31, "LDA": 15.8}, {"member": "In", "r²SCAN+rVV10": 12.51, "r²SCAN": 12.58, "PBEsol": 13.66, "LDA": 12.88}], "agreement": {"margin": 0.05, "all methods": {"on_each_member's_sign": {"agree": 6, "disagree": 0}, "on_each_pair's_order": {"agree": 14, "disagree": 0, "too_close_to_tell": 1}}, "r²SCAN against r²SCAN+rVV10": {"on_each_member's_sign": {"agree": 6, "disagree": 0}, "on_each_pair's_order": {"agree": 14, "disagree": 0, "too_close_to_tell": 1}, "mean_difference": 0.193, "mean_absolute_difference_as_percent_of_the_mean_size": 1.4, "mean_absolute_difference_in_changes_between_members_as_percent_of_their_mean_size": 10.6}, "PBEsol against r²SCAN+rVV10": {"on_each_member's_sign": {"agree": 6, "disagree": 0}, "on_each_pair's_order": {"agree": 14, "disagree": 0, "too_close_to_tell": 1}, "mean_difference": 1.19, "mean_absolute_difference_as_percent_of_the_mean_size": 7.3, "mean_absolute_difference_in_changes_between_members_as_percent_of_their_mean_size": 5.7}, "LDA against r²SCAN+rVV10": {"on_each_member's_sign": {"agree": 6, "disagree": 0}, "on_each_pair's_order": {"agree": 14, "disagree": 0, "too_close_to_tell": 1}, "mean_difference": 0.527, "mean_absolute_difference_as_percent_of_the_mean_size": 3.2, "mean_absolute_difference_in_changes_between_members_as_percent_of_their_mean_size": 5.4}}}, {"quantity": "the wurtzite phase's e33, in C/m²", "methods_and_checks": ["DFT, for one domain at 0 K, from structures that the learned potential PET-MAD proposed. Each functional has its own relaxations. This quantity wasn't checked against measurements in GaN."], "members": [{"member": "Sc", "r²SCAN+rVV10": 2.82, "r²SCAN": 2.69, "PBEsol": 2.86, "LDA": 3.03}, {"member": "Y", "r²SCAN+rVV10": 2.22, "r²SCAN": 2.18, "PBEsol": 2.33, "LDA": 2.38}, {"member": "Gd", "r²SCAN+rVV10": 2.01, "r²SCAN": 1.96, "PBEsol": 2.12, "LDA": 2.17}, {"member": "La", "r²SCAN+rVV10": 1.18, "r²SCAN": 1.1, "PBEsol": 1.31, "LDA": 1.31}, {"member": "Lu", "r²SCAN+rVV10": 2.52, "r²SCAN": 2.45, "PBEsol": 2.57, "LDA": 2.66}, {"member": "In", "r²SCAN+rVV10": 1.43, "r²SCAN": 1.35, "PBEsol": 1.35, "LDA": 1.41}], "agreement": {"margin": 0.015, "all methods": {"on_each_member's_sign": {"agree": 6, "disagree": 0}, "on_each_pair's_order": {"agree": 15, "disagree": 0}}, "r²SCAN against r²SCAN+rVV10": {"on_each_member's_sign": {"agree": 6, "disagree": 0}, "on_each_pair's_order": {"agree": 15, "disagree": 0}, "mean_difference": -0.075, "mean_absolute_difference_as_percent_of_the_mean_size": 3.7, "mean_absolute_difference_in_changes_between_members_as_percent_of_their_mean_size": 4.7}, "PBEsol against r²SCAN+rVV10": {"on_each_member's_sign": {"agree": 6, "disagree": 0}, "on_each_pair's_order": {"agree": 15, "disagree": 0}, "mean_difference": 0.06, "mean_absolute_difference_as_percent_of_the_mean_size": 4.3, "mean_absolute_difference_in_changes_between_members_as_percent_of_their_mean_size": 11.3}, "LDA against r²SCAN+rVV10": {"on_each_member's_sign": {"agree": 6, "disagree": 0}, "on_each_pair's_order": {"agree": 15, "disagree": 0}, "mean_difference": 0.13, "mean_absolute_difference_as_percent_of_the_mean_size": 6.7, "mean_absolute_difference_in_changes_between_members_as_percent_of_their_mean_size": 10.8}}}, {"quantity": "the wurtzite phase's d33 with its plane clamped, in pm/V", "methods_and_checks": ["DFT, for one domain at 0 K, from structures that the learned potential PET-MAD proposed. Each functional has its own relaxations. This quantity wasn't checked against measurements in GaN."], "members": [{"member": "Sc", "r²SCAN+rVV10": 16.32, "r²SCAN": 15.41, "PBEsol": 17.86, "LDA": 18.02}, {"member": "Y", "r²SCAN+rVV10": 11.21, "r²SCAN": 11.13, "PBEsol": 12.72, "LDA": 12.06}, {"member": "Gd", "r²SCAN+rVV10": 9.71, "r²SCAN": 9.62, "PBEsol": 11.06, "LDA": 10.53}, {"member": "La", "r²SCAN+rVV10": 5.78, "r²SCAN": 5.52, "PBEsol": 6.84, "LDA": 6.4}, {"member": "Lu", "r²SCAN+rVV10": 13.27, "r²SCAN": 13.0, "PBEsol": 14.63, "LDA": 14.15}, {"member": "In", "r²SCAN+rVV10": 5.27, "r²SCAN": 5.04, "PBEsol": 5.21, "LDA": 5.07}], "agreement": {"margin": 0.05, "all methods": {"on_each_member's_sign": {"agree": 6, "disagree": 0}, "on_each_pair's_order": {"agree": 15, "disagree": 0}}, "r²SCAN against r²SCAN+rVV10": {"on_each_member's_sign": {"agree": 6, "disagree": 0}, "on_each_pair's_order": {"agree": 15, "disagree": 0}, "mean_difference": -0.307, "mean_absolute_difference_as_percent_of_the_mean_size": 3.0, "mean_absolute_difference_in_changes_between_members_as_percent_of_their_mean_size": 6.0}, "PBEsol against r²SCAN+rVV10": {"on_each_member's_sign": {"agree": 6, "disagree": 0}, "on_each_pair's_order": {"agree": 15, "disagree": 0}, "mean_difference": 1.13, "mean_absolute_difference_as_percent_of_the_mean_size": 11.2, "mean_absolute_difference_in_changes_between_members_as_percent_of_their_mean_size": 11.8}, "LDA against r²SCAN+rVV10": {"on_each_member's_sign": {"agree": 6, "disagree": 0}, "on_each_pair's_order": {"agree": 15, "disagree": 0}, "mean_difference": 0.778, "mean_absolute_difference_as_percent_of_the_mean_size": 8.2, "mean_absolute_difference_in_changes_between_members_as_percent_of_their_mean_size": 13.0}}}, {"quantity": "the wurtzite phase's thickness coupling kt², in %", "methods_and_checks": ["DFT, for one domain at 0 K, from structures that the learned potential PET-MAD proposed. Each functional has its own relaxations. This quantity wasn't checked against measurements in GaN."], "members": [{"member": "Sc", "r²SCAN+rVV10": 24.6, "r²SCAN": 22.9, "PBEsol": 25.4, "LDA": 27.0}, {"member": "Y", "r²SCAN+rVV10": 14.3, "r²SCAN": 13.8, "PBEsol": 15.6, "LDA": 15.7}, {"member": "Gd", "r²SCAN+rVV10": 11.6, "r²SCAN": 11.1, "PBEsol": 12.8, "LDA": 13.0}, {"member": "La", "r²SCAN+rVV10": 3.6, "r²SCAN": 3.1, "PBEsol": 4.3, "LDA": 4.3}, {"member": "Lu", "r²SCAN+rVV10": 19.8, "r²SCAN": 19.0, "PBEsol": 20.6, "LDA": 21.2}, {"member": "In", "r²SCAN+rVV10": 6.4, "r²SCAN": 5.8, "PBEsol": 5.5, "LDA": 5.9}], "agreement": {"margin": 0.15, "all methods": {"on_each_member's_sign": {"agree": 6, "disagree": 0}, "on_each_pair's_order": {"agree": 15, "disagree": 0}}, "r²SCAN against r²SCAN+rVV10": {"on_each_member's_sign": {"agree": 6, "disagree": 0}, "on_each_pair's_order": {"agree": 15, "disagree": 0}, "mean_difference": -0.767, "mean_absolute_difference_as_percent_of_the_mean_size": 5.7, "mean_absolute_difference_in_changes_between_members_as_percent_of_their_mean_size": 4.7}, "PBEsol against r²SCAN+rVV10": {"on_each_member's_sign": {"agree": 6, "disagree": 0}, "on_each_pair's_order": {"agree": 15, "disagree": 0}, "mean_difference": 0.65, "mean_absolute_difference_as_percent_of_the_mean_size": 7.1, "mean_absolute_difference_in_changes_between_members_as_percent_of_their_mean_size": 8.5}, "LDA against r²SCAN+rVV10": {"on_each_member's_sign": {"agree": 6, "disagree": 0}, "on_each_pair's_order": {"agree": 15, "disagree": 0}, "mean_difference": 1.13, "mean_absolute_difference_as_percent_of_the_mean_size": 9.7, "mean_absolute_difference_in_changes_between_members_as_percent_of_their_mean_size": 11.2}}}, {"quantity": "the wurtzite phase's C33, in GPa", "methods_and_checks": ["DFT, for one domain at 0 K, from structures that the learned potential PET-MAD proposed. Each functional has its own relaxations. Against measurements, the stiffness of stress-free cells in r²SCAN+rVV10 had errors of −2 to +5% (5 values) in GaN."], "members": [{"member": "Sc", "r²SCAN+rVV10": 173.0, "r²SCAN": 175.0, "PBEsol": 160.0, "LDA": 168.0}, {"member": "Y", "r²SCAN+rVV10": 198.0, "r²SCAN": 195.0, "PBEsol": 183.0, "LDA": 197.0}, {"member": "Gd", "r²SCAN+rVV10": 207.0, "r²SCAN": 203.0, "PBEsol": 192.0, "LDA": 206.0}, {"member": "La", "r²SCAN+rVV10": 205.0, "r²SCAN": 199.0, "PBEsol": 191.0, "LDA": 205.0}, {"member": "Lu", "r²SCAN+rVV10": 190.0, "r²SCAN": 188.0, "PBEsol": 176.0, "LDA": 188.0}, {"member": "In", "r²SCAN+rVV10": 271.0, "r²SCAN": 269.0, "PBEsol": 259.0, "LDA": 277.0}], "agreement": {"margin": 1.5, "all methods": {"on_each_member's_sign": {"agree": 6, "disagree": 0}, "on_each_pair's_order": {"agree": 14, "disagree": 0, "too_close_to_tell": 1}}, "r²SCAN against r²SCAN+rVV10": {"on_each_member's_sign": {"agree": 6, "disagree": 0}, "on_each_pair's_order": {"agree": 15, "disagree": 0}, "mean_difference": -2.5, "mean_absolute_difference_as_percent_of_the_mean_size": 1.5, "mean_absolute_difference_in_changes_between_members_as_percent_of_their_mean_size": 8.6}, "PBEsol against r²SCAN+rVV10": {"on_each_member's_sign": {"agree": 6, "disagree": 0}, "on_each_pair's_order": {"agree": 14, "disagree": 0, "too_close_to_tell": 1}, "mean_difference": -13.8, "mean_absolute_difference_as_percent_of_the_mean_size": 6.7, "mean_absolute_difference_in_changes_between_members_as_percent_of_their_mean_size": 3.8}, "LDA against r²SCAN+rVV10": {"on_each_member's_sign": {"agree": 6, "disagree": 0}, "on_each_pair's_order": {"agree": 14, "disagree": 0, "too_close_to_tell": 1}, "mean_difference": -0.5, "mean_absolute_difference_as_percent_of_the_mean_size": 1.2, "mean_absolute_difference_in_changes_between_members_as_percent_of_their_mean_size": 11.1}}}]}